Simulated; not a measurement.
{"step": "Ir(MeCp)(cod)* → Ir(cyclo[C(CH2)CHCHCHCH])(cod)* + H*", "covered_by": "H*, 10 in the cell, or 5.5 a nm²", "abbreviations": {"MeCp": "methylcyclopentadienyl, C6H7", "cod": "1,5-cyclooctadiene, C8H12"}, "face": "Ir(211)", "about": "Part of a network of reactions for the thermal atomic layer deposition of Ir on itself. The slab was cut from the crystal at rev-vdW-DF2's lattice (a = 3.859 Å), and is 8.5 Å thick, with its lowest 50% of atoms held. It has (111) terraces three atoms wide, between (100) steps. In rev-vdW-DF2's tests of this slab with Cl, CO and an adatom, a finer k-mesh than the energies' moved an energy of adsorption by up to 0.008 eV (0.4%), a wider cell (where the site was the same) by 0.009 eV (0.5%), and more held layers by 0.02 eV (1.2%), where the percentages are of those energies' mean size.", "method": "Plane-wave PAW DFT in our DFT code. rev-vdW-DF2 made the structures and vibrations, from starts that learned potentials proposed, and r²SCAN+rVV10, optB88-vdW and RPBE are single points on those structures. optB88-vdW is close kin to rev-vdW-DF2, so their agreement shows little. RPBE has no dispersion, so it binds large fragments too weakly, to the slab and to each other. A star marks what is adsorbed. Energies are electronic, with no zero-point energy unless they say so. PET-MAD ran with D3 dispersion. The slab is Ir120, with its lowest 60 atoms held, in a cell of 1.82 nm² by 27.5 Å, with a dipole correction. Its k-mesh is 2×2 shifted for structures and 2×2 shifted for energies, which are extrapolated from a Gaussian smearing of 0.2 eV. Each energy had a search for lower electronic states. rev-vdW-DF2's also tested for a magnet, and the other methods have spin only where it found one. In a bond or a structure the slab's atoms are marked (s) and the layer's (l), and z is from the slab's highest atom under the layer alone. Atoms count as bonded within 1.22 times the sum of their covalent radii plus 0.1 Å, and hollows of different stacking aren't told apart. Wavenumbers are with the slab held still, so by the reduced mass the stretch of a bond to one of its atoms is too low, by up to about half where that atom is much the lighter. The layer is held still too, so the stretch of a heavy atom's bond to one of its light atoms can be several times too low. The layer's copies are spectators, and whatever the equation names is added to them. Every structure has that same count, which stay whole on the slab but are arranged anew, and its energy is taken against the layer alone, as its own search arranged it, which needn't be the lowest way. What is added can squeeze the spectators into the rest of a small cell, which can cost more than on a wide face at this coverage. Only a metal atom that is added, bare or in a complex, may bond to spectators, and not if one of its ligands is their like. Any other bond to one counts as another species, and so as another step. Whether such a layer would form, or last at a process's temperature, isn't tested here. Each reactant and product is at its lowest found, in a cell of its own with the whole layer. But Ir(MeCp)(cod)* was sought by landing the free molecule, so a lower form may lie behind a barrier. A path may pass through such a form, and the values still count from the given one.", "the_layer_alone_in_rev-vdW-DF2": {"copies_by_their_bonds": {"H to 2 Ir": 10}}, "search": "The learned potential PET-MAD began 18 scans and 40 guesses with the bonds half made, tried tops in 64 further arrangements of the spectators, and refined the lowest. Another search began from a low pose of Ir(MeCp)(cod)* that DFT had relaxed, and DFT also tried pulling that apart. DFT tried only the lowest few paths, and a lower one may exist. Moves between sites, of the spectators too, are taken to be faster than the step.", "known_errors": ["Against 15 barriers of small molecules on Ru, Rh, Ir and NiAl, derived from measurements (three are those of functionals that match molecular beams, one of them RPBE), the mean absolute error was 0.41 eV (46% of the mean size) in rev-vdW-DF2, 0.50 (55%) in r²SCAN+rVV10, 0.35 (39%) in optB88-vdW and 0.16 (18%) in RPBE. On average rev-vdW-DF2 put the 7 from the gas 0.56 eV (77%) too low, the 5 splittings on the surface 0.29 eV (31%) too low and the 3 recombinations 0.28 eV (22%) too high. In rev-vdW-DF2, 29 differences between them of over 0.2 eV (0.87 on average) were 58% off, and 86% had the right sign. So rev-vdW-DF2 missed our pass mark (0.2 eV and 25%, with differences under 50% off and 85% right in sign). RPBE met it. Trends between faces are barely tested. No measured case had a halogen, a precursor or a large ligand, or was on Mo or a silicide.", "In all 26 whole reactions that were checked against tabulated enthalpies (of metal halides, carbonyls and RuO₄), all four methods put the way from the gaseous precursor to the film too far uphill, by a mean 1.6 to 1.9 eV a molecule (47% to 57% of the mean size). Their spread doesn't show this error, and how it's shared among the steps is unknown.", "That check is of clean faces. Among spectators only two values were checked, water's binding among O on Ru and CO's barrier to burning among O on Rh (with 0.44 of a layer, against the measured 0.5), and the mean absolute error was 0.18 eV (20% of the mean size) in rev-vdW-DF2, 0.33 (37%) in r²SCAN+rVV10, 0.18 (21%) in optB88-vdW and 0.27 (30%) in RPBE. These are too few for a pass.", "A lower arrangement may exist. A fragment that is no step's reactant has seldom had such a start.", "Of 161 random states and tops on covered faces, a search twice as long from another seed found one lower by over 0.1 eV for 29 (18%), by 1.12 eV at most, and only a higher one for 25. It found one for 1 of the 2 that had none.", "In 14 random cases with no spin in the narrower cells, VASP's r²SCAN+rVV10 gave the saddles' heights over their two ends within 0.008 eV of this program's on average (1.0% of their mean size), and 0.04 eV at worst."], "outcome": "The top is a saddle that was converged on DFT's forces, with a negative curvature along its mode. DFT relaxations from its two sides gave the structures before and after it. Those could stop at 0.05 eV/Å, so either may be a shelf and no true minimum.", "top_above_the_reactants_eV": {"covered": {"rev-vdW-DF2": 0.78, "r²SCAN+rVV10": 0.68, "optB88-vdW": 0.99, "RPBE": 1.15, "range": "0.47 eV, 52% of their mean size (0.31 eV without RPBE)"}, "clean": {"rev-vdW-DF2": 0.5, "r²SCAN+rVV10": 0.44, "optB88-vdW": 0.66, "RPBE": 0.62}}, "top_above_the_free_molecule_eV": {"covered": {"rev-vdW-DF2": -2.31, "r²SCAN+rVV10": -3.03, "optB88-vdW": -2.04, "RPBE": 1.3, "range": "4.33 eV, 200% of their mean size (0.99 eV without RPBE)", "signs": "differ, but only by RPBE's"}, "clean": {"rev-vdW-DF2": -3.87, "r²SCAN+rVV10": -4.63, "optB88-vdW": -3.58, "RPBE": -0.51}}, "rise_of_the_top_from_the_clean_face_eV": {"rev-vdW-DF2": 1.56, "r²SCAN+rVV10": 1.6, "optB88-vdW": 1.55, "RPBE": 1.81, "range": "0.26 eV, 16% of their mean size (0.05 eV without RPBE)", "signs": "agree"}, "rates": {"about": "By transition-state theory, at kT/h over the highest in free energy of the top and the two sides, with no tunnelling, diffusion or count of equivalent paths. Where two fragments meet, a constant is per site, and is to be multiplied by both coverages. The adsorbate's atoms vibrate harmonically on a rigid slab, with imaginary modes and those under 50 cm⁻¹ raised to that, which understates the entropy of what is loosely bound. They leave out the layer's own vibrations and the entropy of its arrangements. The products apart have no energy here, so no rise to them is counted.", "°C": [200, 300, 400], "forward": {"rev-vdW-DF2_zero_point_change_to_the_top_eV": -0.19, "rev-vdW-DF2_prefactor_over_the_top_at_300_°C_per_s": "8.1e+11", "log10_rate_constant_per_s": {"rev-vdW-DF2": [5.6, 6.8, 7.6], "r²SCAN+rVV10": [6.7, 7.7, 8.3], "optB88-vdW": [3.4, 4.9, 6.0], "RPBE": [1.7, 3.5, 4.8], "range": [5.0, 4.2, 3.5], "range_without_RPBE": [3.3, 2.8, 2.3]}}, "from_the_gas": {"about": "Of an ideal gas that is trapped at every collision, and then either leaves or takes this step, on 15 sites a nm². It assumes a free way to where the path begins, which may be a ready hole in the layer, so the real chance may be orders of magnitude lower.", "collisions_per_site_and_s_at_10_Pa": [4100.0, 3800.0, 3500.0], "log10_chance_per_collision_if_the_way_in_is_free": {"rev-vdW-DF2": [0.0, 0.0, 0.0], "r²SCAN+rVV10": [0.0, 0.0, 0.0], "optB88-vdW": [0.0, 0.0, 0.0], "RPBE": [-20.1, -17.9, -16.3], "range": [20.1, 17.9, 16.3], "range_without_RPBE": [0.0, 0.0, 0.0]}}}, "in_rev-vdW-DF2": {"apart": {"Ir(MeCp)(cod)*": "Ir to 2 Ir; C to 1 Ir (×4)", "H*": "H to 2 Ir"}, "along_the_path": {"before": {"eV_against_the_top_on_the_structures_mesh": -0.51, "parting_C2–H3_Å": 1.1, "bonded": "Ir to 4 Ir; C to 1 Ir (×6)"}, "top": {"eV_against_the_top_on_the_structures_mesh": 0.0, "parting_C2–H3_Å": 1.53, "bonded": "Ir to 5 Ir; C to 1 Ir (×7); H to 1 Ir"}, "after": {"eV_against_the_top_on_the_structures_mesh": -0.48, "parting_C2–H3_Å": 2.36, "bonded": "Ir to 5 Ir; C to 1 Ir (×7); H to 2 Ir"}}, "at_the_top": {"bonds_to_the_slab_Å": {"Ir1–Ir(s)": [2.66, 2.67, 2.71, 2.87, 3.06], "C2–Ir(s)": [2.36], "H3–Ir(s)": [1.63], "C6–Ir(s)": [2.19], "C9–Ir(s)": [2.14], "C11–Ir(s)": [2.18], "C13–Ir(s)": [2.19], "C17–Ir(s)": [2.12], "C25–Ir(s)": [2.15]}, "own_bonds_Å": {"C2–C6": 1.48, "Ir1–C7": 2.23, "C6–C7": 1.53, "C7–C9": 1.53, "C9–C11": 1.52, "C6–C13": 1.45, "C11–C13": 1.48, "Ir1–C15": 2.13, "C15–C17": 1.51, "C17–C19": 1.53, "C19–C22": 1.55, "C22–C25": 1.52, "Ir1–C27": 2.18, "C25–C27": 1.5, "C27–C29": 1.54, "C15–C32": 1.53, "C29–C32": 1.54}, "bader_charge_e": -0.19, "bader_charges_e": {"Ir1": 0.3, "C2": -0.09, "C6": -0.07, "C7": -0.1, "C9": -0.09, "C11": -0.09, "C13": -0.1, "C15": -0.07, "C17": -0.12, "C19": 0.04, "C22": 0.04, "C25": -0.1, "C27": -0.08, "C29": 0.04, "C32": 0.05}, "work_function_eV": {"the_layer_alone": 5.71, "with_it": 4.5}, "wavenumbers_cm-1": "817i 60 76 98 124 134 146 152 186 214 225 239 256 268 309 336 343 367 399 409 437 447 456 510 530 533 567 584 606 630 651 678 717 746 775 777 788 804 820 843 850 873 896 915 919 927 939 958 960 984 988 1003 1012 1015 1040 1044 1071 1091 1106 1120 1142 1157 1178 1186 1191 1202 1211 1217 1241 1247 1260 1263 1286 1295 1312 1330 1332 1333 1405 1412 1422 1429 1454 2037 2762 2860 2877 2893 2895 2903 2916 2931 2937 2942 2955 2960 2969 2979 2994 3014 3052 3076", "to_the_nearest_spectators_Å": ["H3–H(l) 2.21", "H10–H(l) 2.30", "H18–H(l) 2.60"], "structure_Å": "Ir1 0.00 0.00 0.93; C2 3.44 1.49 2.23; H3 2.62 2.35 1.26; H4 2.65 1.89 2.89; H5 4.42 1.74 2.65; C6 3.25 0.07 1.89; C7 1.90 -0.65 1.89; H8 1.60 -0.70 2.96; C9 2.30 -2.05 1.42; H10 1.61 -2.86 1.68; C11 3.75 -2.28 1.84; H12 3.94 -3.05 2.59; C13 4.30 -0.93 2.06; H14 5.22 -0.75 2.62; C15 -0.77 1.47 2.26; H16 -0.28 2.40 1.91; C17 -2.26 1.59 2.06; H18 -2.54 2.67 2.15; C19 -3.21 0.80 2.95; H20 -2.93 1.04 3.99; H21 -4.22 1.23 2.81; C22 -3.32 -0.73 2.79; H23 -4.22 -0.97 2.20; H24 -3.52 -1.16 3.80; C25 -2.15 -1.51 2.20; H26 -2.33 -2.59 2.34; C27 -0.75 -1.16 2.61; H28 -0.14 -2.07 2.60; C29 -0.58 -0.39 3.94; H30 0.26 -0.82 4.51; H31 -1.46 -0.54 4.57; C32 -0.32 1.10 3.67; H33 -0.82 1.75 4.42; H34 0.76 1.31 3.76; Ir(s) -0.45 1.62 -1.39; Ir(s) 0.07 -1.07 -1.50; Ir(s) 1.93 0.72 -0.77; Ir(s) -2.68 1.18 0.02; Ir(s) -2.09 -1.49 0.06; Ir(s) 3.79 2.51 0.13; Ir(s) 4.35 -0.16 0.01; Ir(s) 2.51 -1.97 -0.71; Ir(s) 4.88 -2.86 0.07; H(l) 4.06 4.02 1.05; H(l) 0.04 -3.77 0.26; H(l) -1.53 4.14 0.26"}}, "notes": ["Ir(MeCp)(cod)* is bound differently on the clean face (Ir to 4 Ir; C to 1 Ir (×6)), so the two faces' values are of unlike states.", "The two faces' tops are bound in unlike ways, so their difference includes a change of path.", "In RPBE the reactant lies above the free molecule at this structure, so barriers and rates from that state mean little there."], "doubts": ["The barrier to getting through the layer from the gas has no estimate here, and may be what limits this step.", "Some of these results are doubtful; see the notes after them."], "notes_on_the_results": {"doubts": ["Ir(MeCp)(cod)* has a ring that lies on the surface, and holds its Ir by only one carbon, so it's well on the way to splitting.", "Ir(MeCp)(cod)* on the clean face has a ring that lies on the slab, and holds its Ir by only one carbon, so it's well on the way to splitting."]}, "run_times": ["a search for a fragment's layers with the learned potential PET-MAD (163 atoms): 3,599 s on 16 vCPUs (AMD EPYC).", "anneals by molecular dynamics, and relaxations with a learned potential, and not DFT (130 atoms): 64 s on one shared H100.", "relaxations with a learned potential, and not DFT (130 atoms): 1 s on one shared H100.", "rev-vdW-DF2 relaxation of a slab in our DFT code, 4 runs (130 atoms): 131 to 173 s each on 16 vCPUs (AMD EPYC).", "rev-vdW-DF2 single point on a slab in our DFT code, with a search for lower electronic states, 4 runs (130 to 164 atoms): 123 to 680 s each on 16 vCPUs (AMD EPYC, Intel Xeon).", "a search for a fragment's poses with the learned potential PET-MAD (154 atoms): 2,899 s on 16 vCPUs (Intel Xeon).", "a search for a step's saddles with the learned potential PET-MAD, 3 runs (154 to 164 atoms): 1,856 to 2,458 s each on 16 vCPUs (AMD EPYC, Intel Xeon).", "a search for a fragment's poses among spectators with the learned potential PET-MAD (164 atoms): 1,885 s on 16 vCPUs (AMD EPYC).", "rev-vdW-DF2 search for a saddle and its ends in our DFT code, with the learned potential PET-MAD choosing the steps, 3 runs (164 atoms): 2,768 to 10,775 s each on 16 vCPUs (AMD EPYC, Intel Xeon).", "r²SCAN+rVV10 single point on a slab in our DFT code, with a search for lower electronic states, 2 runs (130 to 164 atoms): 235 to 288 s each on 16 vCPUs (AMD EPYC).", "optB88-vdW single point on a slab in our DFT code, with a search for lower electronic states, 2 runs (130 to 164 atoms): 80 to 97 s each on 16 vCPUs (AMD EPYC).", "RPBE single point on a slab in our DFT code, with a search for lower electronic states, 2 runs (130 to 164 atoms): 65 to 104 s each on 16 vCPUs (AMD EPYC).", "rev-vdW-DF2 force constants of an adsorbate by finite differences in our DFT code, 6 runs (164 atoms): 1,511 to 2,032 s each on 16 vCPUs (AMD EPYC, Intel Xeon)."]}